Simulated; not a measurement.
{"formula": "SrFeTa2N4", "space_group": "Cmcm", "property": "plasma frequency and Fermi velocity", "method": {"name": "r²SCAN", "program": "The DFT code and BoltzTraP2 26.3.1", "known_error": "In our tests on 28 metals, its plasma frequencies missed the measured ones by 13% in the median and were mostly too high, most of all in the magnets Fe and FeSn, at 1.7 and 2.6 times the measured."}, "notes": ["BoltzTraP2 interpolated the bands from 3312 irreducible k-points. The sums over the Fermi surface are at 300 K, without spin–orbit coupling, averaged over magnetic domains. The plasma frequency is Drude's, unscreened. All electrons are taken to have one mean free path λ, which isn't calculated. Correlations that make electrons heavier are left out.", "These are the figures of the magnetic order that is given, and can change much with that order.", "The remaining notes are on the crystal's structure and ground state.", "r²SCAN can give a metal moments that are too large, or that the real one lacks, and can choose the wrong order.", "r²SCAN puts the magnetic metals Cr, Fe and Co too low in energy beside many of their compounds, so this crystal's energy above the hull may be too high."], "caution": "The crystal's structure or ground state is in some doubt; see the notes after the results.", "values": {"plasma_frequency_eV": 1.6, "rms_fermi_velocity_1e5_m_per_s": 3.05, "resistivity_times_mean_free_path_1e-16_ohm_m2": 66.4, "lowest_plasma_frequency_eV": 0.85, "highest_plasma_frequency_eV": 2.3, "resistivity_times_mean_free_path_along_best_axis_1e-16_ohm_m2": 37.9, "resistivity_times_mean_free_path_along_worst_axis_1e-16_ohm_m2": 164}, "structure": {"cell": {"a": 3.159, "b": 10.895, "c": 10.858}, "sites": [["Sr", "4c", 0, 0.1065, 0.25], ["Fe", "4c", 0, 0.8388, 0.25], ["Ta", "8f", 0, 0.3693, 0.0528], ["N", "4a", 0, 0, 0], ["N", "4c", 0, 0.4336, 0.25], ["N", "8f", 0, 0.2667, 0.6052]], "relaxed_in": "r²SCAN", "starting_structure": "a calculated one from the Alexandria database"}, "ground_state": {"method": "r²SCAN", "program": "dft", "energy_above_hull_meV_per_atom": 132, "magnetic_order": "antiferromagnetic"}, "notes_on_the_results": {"notes": ["The plasma frequency is 2.30 eV along a, 1.30 along c and 0.85 along b, with a root mean square of 1.60. On their own k-mesh, these sums have 0.12 states per eV and atom at the Fermi level.", "The resistivity times λ is 37.9 × 10⁻¹⁶ Ω m² along a, 79.0 along c and 164 along b, with a harmonic mean of 66.4.", "The remaining notes are on the crystal's structure and ground state.", "In its magnetic order, a distortion strains the crystal by up to 0.2% and shifts atoms by up to 0.02 Å, which is averaged out in the structure that is given.", "The ground state's bands, in r²SCAN, touch or overlap only slightly, and that functional can close a real gap."]}, "run_times": {"this_property": ["r²SCAN single point with band energies, 17 runs (32 atoms, 240 k-points, spin-polarised): from 43 s (bands at 72 k-points) to 6.7 min (bands at 320 k-points) on 16 vCPUs, summing to 52 min.", "BoltzTraP2, band interpolation and Boltzmann transport, 4 runs (32 atoms, 16 bands): from 2 s (456 irreducible k-points) to 9 s (1,222 irreducible k-points) on 4 vCPUs, summing to 17 s.", "BoltzTraP2, band interpolation and Boltzmann transport (32 atoms, 16 bands, 3,312 irreducible k-points): 28 s on 32 vCPUs (Intel Xeon).", "Together these used 14 vCPU-hours."]}}